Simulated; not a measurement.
{"formula": "BaCuRu5O11", "space_group": "P6_3mc", "property": "magnetic ground state among collinear orders", "method": {"name": "r²SCAN", "program": "dft", "known_error": "On insulators without a U in our tests, it told rightly whether a magnet has a net moment or is an antiferromagnet in 124 of 135, missed measured ordered moments by 0.4 μB on average, and gave an order to 9 of 22 that really have none. Its competing phases and elements may have used any of our builds. Put on one zero, their energies agreed within 0.13 meV per atom in nine of ten, but about one magnetic run in fifty ended in another state."}, "notes": ["The moments are spins alone, and a site's is that within a sphere whose radius is about 0.4 of its atom's shortest bond. That holds only a third to three quarters of a 4d or 5d ion's spin.", "A label such as Ru1 counts that element's sites, in the structure's order.", "r²SCAN binds monovalent Cu in oxides too weakly against divalent Cu and the metal, by about 0.1 eV for each Cu atom in our test against measurement. So it makes Cu₂O unstable against CuO and Cu, though the real one is stable."], "caution": "Some of these results are doubtful; see the notes after them.", "structure": {"cell": {"a": 5.846, "c": 13.946}, "sites": [["Ba", "2b", "1/3", "2/3", 0], ["Cu", "2b", "1/3", "2/3", 0.485], ["Ru", "2a", 0, 0, 0.0935], ["Ru", "2a", 0, 0, 0.4001], ["Ru", "6c", 0.4929, 0.5071, 0.7446], ["O", "2b", "1/3", "2/3", 0.3193], ["O", "2b", "1/3", "2/3", 0.6575], ["O", "6c", 0.1464, 0.8536, 0.4962], ["O", "6c", 0.1704, 0.8296, 0.1679], ["O", "6c", 0.1706, 0.8294, 0.8278]], "relaxed_in": "r²SCAN", "starting_structure": "a calculated one from the Materials Project"}, "values": {"magnetic_order": "antiferromagnetic", "kind_of_order_is_decided_in_this_method": false, "net_moment_μB_per_formula_unit": 0.0, "site_moments_μB": {"Cu": [0.36, -0.36], "Ru1": [0.91, -0.91], "Ru2": [0.92, -0.92], "Ru3": [1.01, -1.01], "O2": [0.18, -0.18], "O1": [0.08, -0.08], "O3": [0.14, -0.14], "O4": [0.05, -0.05], "O5": [0.18, -0.18]}, "list_of_orders": [{"order": "parallel spins", "energy_meV_per_magnetic_atom": 0}, {"order": "the ground state's order (spins opposed in none of the Ru–Ru pairs at 2.68 Å, none at 2.93 Å, half at 3.62 Å and all at 6.93 Å)", "energy_meV_per_magnetic_atom": 5.3}, {"order": "spins opposed in none of the Ru–Ru pairs at 2.68 Å, none at 2.93 Å, half at 3.62 Å and 2/5 at 6.93 Å", "energy_meV_per_magnetic_atom": 9.6}, {"order": "spins opposed in none of the Ru–Ru pairs at 2.68 Å, none at 2.93 Å, 3/4 at 3.62 Å and half at 6.93 Å", "energy_meV_per_magnetic_atom": 15.4}, {"order": "spins opposed in all of the Ru–Ru pairs at 2.68 Å, 2/3 at 2.93 Å, 1/3 at 3.62 Å and 3/5 at 6.93 Å (0.1 μB on Cu)", "energy_meV_per_magnetic_atom": 87}]}, "ground_state": {"method": "r²SCAN", "program": "dft", "energy_above_hull_meV_per_atom": 19}, "notes_on_the_results": {"notes": ["By their coarse meshes of k-points, the list's energies can be several meV off.", "The crystal's relaxation began in space group P6_3/mmc with 36 atoms in the primitive cell, and didn't keep that symmetry.", "The magnetic order is undecided, since the lowest states are too close to rank with confidence. One of them has a net moment of 9.0 μB per formula unit, and the values are for another. Spins are parallel out to 3.58 Å, and opposed in all of the Ru1–Ru3 pairs at 3.60 Å and in none of the Ru2–Ru3 pairs at 3.64 Å. The pairs that O bridges at over 140° are Cu–O–Ru at 3.70 Å (142°), all parallel.", "This is the lowest state found from 13 collinear starts. The list's distances and energies, per Cu or Ru atom, are from rougher runs with fewer k-points, on the structure to which parallel spins first relaxed. With the two compared states relaxed and with the full k-points, this state lies 0.6 meV per Cu or Ru atom below parallel spins. The list leaves out further states, from +25 up.", "Parallel spins gain 18.4 meV per Cu or Ru atom by a distortion that changes the crystal's symmetry, to which an opposed order led, and the comparison allows for that.", "Without a U, the gap in r²SCAN of a compound with moments on an open d shell can be several times too narrow.", "The ground state leaves out spin–orbit coupling, which is strong on Ru, and can change or remove the moments, and with them the order and any gap."]}}